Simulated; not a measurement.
{"formula": "BaPd(PO4)2", "space_group": "C2/m", "property": "point defect", "of": {"defect": "F on O's site", "site": ["O", "4i", 0.3152, 0, 0.8753]}, "method": {"name": "r²SCAN supercell at one k-point, searched from several starting structures in PBEsol, corrected for its size, and set against HSE06's band edges", "program": "VASP 6.6.1, with our DFT code for the band edges and the permittivity, and pydefect 0.10.1 for the correction"}, "notes": ["Charges from +1 to −1 were calculated, in a supercell of 96 atoms whose images lie 10.6 Å apart. There, at one mean-value k-point, away from Γ, VASP relaxed twelve defect structures with PBEsol, and then, with r²SCAN, the best at each charge that the defect held. A relaxation stops, often at its first step in the second functional, once it is predicted to gain under 4 meV more in the first or 8 meV in the second, and that gain is counted. One that runs out of steps may have up to 50 meV left. The size correction (after Kumagai and Oba) uses a static permittivity of 7.2 to 12.8 by axis. Of three sites it is on the one that is lowest at a charge of +1, by 0.46 and 0.58 eV in PBEsol. Its other charges were started only there, and on another site its levels may differ.", "Only the nearest neighbours are listed, so longer bonds may be left out. In such a compound of Pd, HSE06's gap may be too wide as well as too narrow, and the levels' depths err with it. The edges' error also passes into the formation energies of charged states, and of those with a shallow or localised carrier.", "The remaining notes are on the crystal's structure and ground state.", "In our tests on compounds of Rh, Ir, Pd, Pt or Au with oxygen or a halogen, the gap in r²SCAN was typically 30 to 50% narrower than HSE06's, which may itself be too wide."], "caution": "Some of these results are doubtful; see the notes after them.", "structure": {"cell": {"a": 7.972, "b": 5.216, "c": 7.779, "beta": 95.59}, "sites": [["Ba", "2a", 0, 0, 0], ["Pd", "2c", 0, 0, 0.5], ["P", "4i", 0.3747, 0, 0.6963], ["O", "4i", 0.2471, 0, 0.5371], ["O", "4i", 0.3152, 0, 0.8753], ["O", "8j", 0.0098, 0.2577, 0.3118]], "relaxed_in": "r²SCAN", "starting_structure": "a calculated one from the Open Quantum Materials Database"}, "values": {"host_band_gap_eV": 2.6, "stable_charges": [1, 0], "further_charges_may_be_stable": true, "transition_levels": [{"charges": "+1/0", "above_valence_band_eV": 1.55, "below_conduction_band_eV": 1.05, "kind": "electron localised at the defect"}], "formation_energy_with_fermi_level_at_valence_band_top_eV": {"+1": -0.89, "0": 0.66}, "formation_energy_with_fermi_level_in_mid_gap_eV": 0.41, "growth_for_these_energies": {"chemical_potentials_from_elements_at_0_K_eV": {"F": -1.9, "O": -0.01}, "in_equilibrium_with": ["solid BaPdP₂O₇ from the Materials Project", "solid PdO₂ (structure by analogy)", "solid Ba(PF₆)F (structure by analogy)", "solid PdP₂O₇ (structure by analogy)"]}, "unpaired_electrons": {"+1": 0, "0": 1}, "capture_of_a_carrier": {"charge_before": 0, "captures": "hole", "zero_phonon_line_eV": 1.55, "relaxation_energy_eV": 0.64, "mean_phonon_energy_meV": 71, "huang_rhys_factor": 9.0, "classical_barrier_to_nonradiative_capture_eV": 0.33, "emission_peak_if_radiative_eV": 0.91, "emission_width_at_300_K_eV": 0.53}}, "ground_state": {"method": "r²SCAN", "program": "our DFT code", "energy_above_hull_meV_per_atom": 2, "magnetic_order": "none"}, "notes_on_the_results": {"notes": ["Aligned by the mean electrostatic potential, HSE06's valence-band top lies 1.03 eV below r²SCAN's, and its conduction-band bottom 0.32 eV above r²SCAN's, whose gap is 1.25 eV with the supercell's settings. Unless it is said below, a deep level stays put while those edges move, so its depth changes by that edge's shift.", "At the level (+1/0) the electron is localised on a single Pd (one with 6 O neighbours). Its energy is taken from the orbital that it fills, in the distorted cell with that orbital empty, since r²SCAN would spread it out, and moves with the conduction-band bottom from r²SCAN to HSE06. It isn't known whether the defect can turn negative, since no starting structure put a second electron into the first one's distortion.", "At a charge of +1, it has 1 P at 1.60 Å, where O had 1 P at 1.51 Å. At a charge of 0 the defect has the localised electron. 52% of its orbital is on one Pd, with 22% in all on two O nearby. The Pd's 6 bonds to O, of 1.96 to 2.04 Å, lengthen by between 0.01 and 0.19 Å.", "By these energies the crystal can't form from O₂ at 1000 K and 1 bar (−1.10 eV for O), so the growth that needs the least of that gas is taken, whether or not it is the best.", "At a charge of 0 the defect can capture a hole from the valence-band top, which frees 1.55 eV. The atoms then move, by 2.2 amu^½ Å in mass-weighted distance, and give 0.64 eV to phonons, so the emission peaks at 0.91 eV. Of that relaxation, 0.19 eV is the correction for the cell's size, mostly for the ions' polarisation beyond it. The motion and its forces are only those within the cell. By the forces that set off that motion, the phonons' mean energy is 71 meV, and so the Huang–Rhys factor is 9.0. That makes the band 0.50 eV wide at half its height in the cold, and 0.53 eV at 300 K. The two states' parabolas cross 0.33 eV up, which is the classical barrier to capture without light. Any error in HSE06's gap passes into these energies. Stiff modes rule the phonons' mean energy, so the Huang–Rhys factor is a lower bound. In our tests in GaN, this method's emission peaks were 0.15 to 0.9 eV too low.", "At a charge of −1 the extra electrons spread widely from each of the search's usual starting structures that settled in PBEsol, whose conduction band lies too low. A DX centre isn't ruled out.", "By this method an electron also traps itself in the perfect crystal, by 0.48 eV, so no more than the rest of its depth binds it to the defect.", "With the Fermi level less than 0.89 eV above the valence-band top its energy is below zero, so it would form until it had pushed the Fermi level back."], "on_the_method": {"known_error": "Twenty donors' levels were 0.15 eV from measured ones on average, but the seven deeper than 0.1 eV were 0.4 off and the worst 1.4; formation energies were 0.5 eV off for Schottky and Frenkel pairs, nearly all in halides, and a like calculation of neutral oxygen vacancies was 0.8 eV off."}}, "run_times": {"this_property": ["Our DFT code, r²SCAN single point (12 atoms, 64 k-points): 9 s on 4 vCPUs (Intel Xeon).", "Our DFT code, HSE06 single point with band energies (12 atoms, 108 k-points, bands at 9 k-points): 4.3 min on 16 vCPUs (Intel Xeon).", "Our DFT code, r²SCAN single point with band energies (12 atoms, 108 k-points, bands at 4 k-points): 15 s on 4 vCPUs (Intel Xeon).", "Our DFT code, r²SCAN DFPT Γ-point phonons, permittivity and Born charges with their ground state (12 atoms, 96 k-points, further k-points of its own for the field's response): 31 s on 16 vCPUs (Intel Xeon).", "pydefect, finite-size charge corrections, 17 runs: 2 to 4 s each on 4 vCPUs, summing to 47 s.", "Its runs, timed or not, include those on the perfect crystal, and any on an element, but not those behind its hull of competing phases."]}}